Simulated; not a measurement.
{"formula": "Ti2VB2", "space_group": "P4/mbm", "property": "orbital make-up of the electronic states", "method": {"name": "r²SCAN, with Löwdin's projections of the states", "program": "our DFT code", "known_error": "In our tests on 61 crystals, our DFT code and VASP agreed within 0.05 eV on a centre and 1 point on a share nine times in ten, but another choice of orbitals often changes a share by 10 to 60% of itself, and typically moves a centre by 0.1 eV, or by 0.3 for an early metal's d and 0.7 for a metal's p."}, "notes": ["Our DFT code projects the states on free atoms' orbitals, made orthogonal by Löwdin's method, and our own script averages over energy, so counts and shares are approximate.", "A shell's centre is the mean energy of the middle 80% of its filled states, over all its element's atoms, and its marks are the means around their 10% and 90% points. Its count includes its share of the bonds, so a formally empty shell has one too.", "Energies are from the Fermi level, and states are counted down to −17 eV. A shell may have gaps between its marks, so its centre is a mean and needn't be a level. Weight in a distant band can pull a mark far out, and the centre too.", "Densities of states are of both spins, and are converged to about 5%, except beside narrow peaks and in dips. Those at the Fermi level are averaged over about 0.1 eV, so beside a steep edge they take in its tail.", "The rest of the states lies in shells that aren't named, such as most elements' outer s, or in no orbital, as between the atoms. Most metals' empty p shells aren't projected on, so their neighbours' counts and shares take in part of that weight.", "The remaining notes are on the crystal's structure and ground state.", "r²SCAN can give a metal moments that are too large, or that the real one lacks, and can choose the wrong order."], "structure": {"cell": {"a": 5.939, "c": 3.192}, "sites": [["Ti", "4g", 0.1799, 0.6799, 0], ["V", "2b", 0, 0, 0.5], ["B", "4h", 0.3936, 0.8936, 0.5]], "relaxed_in": "r²SCAN", "starting_structure": "a calculated one from the Alexandria database"}, "values": {"filled_shells": {"Ti 3d": {"electrons_per_atom": 2.9, "centre_eV": -2.02, "lower_mark_eV": -5.3, "upper_mark_eV": -0.5}, "V 3d": {"electrons_per_atom": 3.8, "centre_eV": -1.8, "lower_mark_eV": -3.9, "upper_mark_eV": -0.7}, "B 2p": {"electrons_per_atom": 2.7, "centre_eV": -3.02, "lower_mark_eV": -6.3, "upper_mark_eV": -1.2}}, "states_at_the_fermi_level_per_eV_per_atom": 0.52, "mean_states_per_eV_per_atom_in_ranges_from_the_fermi_level": {"−1.5 to 0 eV": 0.68, "−0.3 to 0 eV": 0.44, "0 to 0.3 eV": 0.71, "0 to 1.5 eV": 0.49}, "shares_at_the_fermi_level_percent": {"Ti 3d": 54, "V 3d": 32, "B 2p": 9, "the rest": 5}, "states_at_the_fermi_level_per_eV_per_atom_of_its_element": {"Ti 3d": 0.71, "V 3d": 0.84, "B 2p": 0.11}}, "ground_state": {"method": "r²SCAN", "program": "our DFT code", "energy_above_hull_meV_per_atom": 28, "magnetic_order": "antiferromagnetic"}, "notes_on_the_results": {"notes": ["Within 1.5 eV of the Fermi level the density of states, per eV and atom and averaged over about 0.1 eV, is highest (1.45) at −1.15 eV. It stays above half of that from −2.58 to −0.93 eV, which reaches beyond those 1.5 eV. Within 1.5 eV of the Fermi level it is lowest (0.24) at −0.60 eV."]}, "run_times": {"this_property": ["Our DFT code, r²SCAN single point with density of states (20 atoms, 6×6×6 k-mesh, 11×11×11 k-mesh for the density of states, spin-polarised): 21 s on 16 vCPUs (AMD EPYC)."]}}